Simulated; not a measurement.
{"series": "On oxides, a metal atom takes 3 SCH₃", "what_changes": "the surface", "about": "These values are gathered from the members' own records, and the series may have further members that aren't given here. A pair of members is compared in the methods that have both. The methods disagree on it if two put it in opposite orders, each by more than any stated margin, and it's otherwise too close to tell if one is within that margin. Signs are counted likewise. A percentage is null where the mean size is within the margin. Agreement between methods doesn't show that they're right.", "quantities": [{"quantity": "the energy to take up the last ligand from its acid, in eV", "methods_and_checks": ["A model of a step in thermal atomic layer etching. Materials and reagents are varied systematically, so this pair needn't be a known or workable etch. Each value is the energy of its equation's right side less the left, so a large positive one is a very unfavourable step. What isn't in square brackets is a gas. Each gas is the one written molecule, though some would condense or form dimers, as those of Al and Ga do strongly. Plane-wave PAW DFT, with no zero-point terms. Learned potentials proposed the structures, r²SCAN+rVV10 converged them, and any other method is a single point on those. RPBE has no dispersion term, so can put a state that dispersion binds, as it does a large adsorbed molecule, far too high. This sort missed our check against whether acetylacetone etches oxide powders continuously, a little or not at all, which tests only an order. Over 9 cases, the energy of an atom's whole removal from one flat face in r²SCAN+rVV10 put 7 of 20 like pairs (35%) in the measured order, where the mark was 75% and chance gives 50%. So these energies alone don't tell which oxides an acid etches. No other acid was tested. Split afterwards, 4 of 6 pairs of one valence were right, but only 3 of the other 14. The likely reason is that these energies lack the entropy of the gas that is used up, and so favour a metal that takes more ligands. With two or more ligands on the atom, one search alone can miss a far lower form. "], "members": [{"member": "amorphous SiO₂ with 1.4 free OH per nm²", "note": "[Si with 2 SCH₃, 2 H] + CH₃SH → [Si with 3 SCH₃, 3 H]. With 2 SCH₃, 1 of the surface's own O has changed site. That state's energy includes this, on which the methods can differ much. With 3 SCH₃, 1 of the surface's own O has changed site. That state's energy includes this, on which the methods can differ much. With 3 SCH₃, the Si atom has moved 3.0 Å from its site, and is already partly removed. By a learned potential, the surface with 3 SCH₃ on its Si atom and 3 H on its O atoms is metastable by about 1.1 eV. The reacting Si is in a strained three-membered ring, so it's probably more reactive than most of a silica surface. The whole face can rebuild to a lower form. Its own record lists a doubt.", "r²SCAN+rVV10": -0.68, "HSE06-D3(BJ)": -0.74, "rev-vdW-DF2": -0.7, "RPBE": -0.68, "ωB97M-V": -0.57}, {"member": "bare bixbyite In₂O₃(111)", "note": "No reliable value was found."}, {"member": "bare bixbyite Y₂O₃(111)", "note": "[Y with 2 SCH₃, 2 H] + CH₃SH → [Y with 3 SCH₃, 3 H]. With 2 SCH₃, 2 of the surface's own O have changed site. That state's energy includes this, on which the methods can differ much. With 3 SCH₃, 3 of the surface's own O have changed site. That state's energy includes this, on which the methods can differ much. By a learned potential, the surface with 2 SCH₃ on its Y atom and 2 H on its O atoms is metastable by about 1.1 eV.", "r²SCAN+rVV10": -1.88, "HSE06-D3(BJ)": -2.04, "rev-vdW-DF2": -1.56, "RPBE": -0.58, "ωB97M-V": -1.94}, {"member": "bare monoclinic HfO₂(-111)", "note": "[Hf with 2 SCH₃, 2 H] + CH₃SH → [Hf with 3 SCH₃, 3 H]. With 2 SCH₃, 1 of the surface's own O has changed site. That state's energy includes this, on which the methods can differ much. With 3 SCH₃, 2 of the surface's own O have changed site. That state's energy includes this, on which the methods can differ much. By a learned potential, the surface with 3 SCH₃ on its Hf atom and 3 H on its O atoms is metastable by about 1.3 eV.", "r²SCAN+rVV10": 0.0, "HSE06-D3(BJ)": -0.12, "rev-vdW-DF2": 0.2, "RPBE": 1.28, "ωB97M-V": 0.06}, {"member": "bare monoclinic ZrO₂(-111)", "note": "[Zr with 2 SCH₃, 2 H] + CH₃SH → [Zr with 3 SCH₃, 3 H]. With 2 SCH₃, 1 of the surface's own O has changed site. That state's energy includes this, on which the methods can differ much. With 3 SCH₃, 2 of the surface's own O have changed site. That state's energy includes this, on which the methods can differ much. By a learned potential, the surface with 3 SCH₃ on its Zr atom and 3 H on its O atoms is metastable by about 0.8 eV.", "r²SCAN+rVV10": -0.13, "HSE06-D3(BJ)": -0.3, "rev-vdW-DF2": 0.05, "RPBE": 1.1, "ωB97M-V": -0.1}, {"member": "bare rutile SnO₂(110)", "note": "[Sn with 2 SCH₃, 2 H] + CH₃SH → [Sn with 3 SCH₃, 3 H]. With 2 SCH₃, 1 proton lies under the surface, and no way there was calculated. So that state's energy isn't that of binding on top. With 3 SCH₃, the Sn atom has moved 5.7 Å from its site, and is already partly removed. By a learned potential, the surface with 2 SCH₃ on its Sn atom and 2 H on its O atoms is metastable by about 1.8 eV. Its own record lists a doubt.", "r²SCAN+rVV10": -1.5, "HSE06-D3(BJ)": -1.72, "rev-vdW-DF2": -1.22, "RPBE": -0.85}, {"member": "bare rutile TiO₂(110)", "note": "[Ti with 2 SCH₃, 2 H] + CH₃SH → [Ti with 3 SCH₃, 3 H]. With 3 SCH₃, the Ti atom has moved 5.3 Å from its site, and is already partly removed. By a learned potential, the surface with 3 SCH₃ on its Ti atom and 3 H on its O atoms is metastable by about 1.4 eV. Its own record lists a doubt.", "r²SCAN+rVV10": -0.64, "HSE06-D3(BJ)": -0.76, "rev-vdW-DF2": -0.56, "RPBE": -0.12, "ωB97M-V": -0.63}, {"member": "bare α-Al₂O₃(0001)", "note": "[Al with 2 SCH₃, 2 H] + CH₃SH → [Al with 3 SCH₃, 3 H]. With 2 SCH₃, the Al atom has moved 3.0 Å from its site. With 3 SCH₃, the Al atom has moved 5.6 Å from its site.", "r²SCAN+rVV10": -2.64, "HSE06-D3(BJ)": -2.8, "rev-vdW-DF2": -2.44, "RPBE": -1.7, "ωB97M-V": -2.63}, {"member": "bare β-Ga₂O₃(010)", "note": "[Ga with 2 SCH₃, 2 H] + CH₃SH → [Ga with 3 SCH₃, 3 H]. With 2 SCH₃, 1 of the surface's own O has changed site. That state's energy includes this, on which the methods can differ much. With 3 SCH₃, 1 of the surface's own O has changed site. That state's energy includes this, on which the methods can differ much. With 3 SCH₃, the Ga atom has moved 3.6 Å from its site, and is already partly removed. By a learned potential, the surface with 3 SCH₃ on its Ga atom and 3 H on its O atoms is metastable by about 0.3 eV. The whole face can rebuild to a lower form.", "r²SCAN+rVV10": -1.5, "HSE06-D3(BJ)": -1.51, "rev-vdW-DF2": -1.41, "RPBE": -1.14, "ωB97M-V": -1.34}], "agreement": {"margin": 0.03, "all methods but RPBE": {"on_each_member's_sign": {"agree": 6, "disagree": 2}, "on_each_pair's_order": {"agree": 26, "disagree": 2}}, "all methods": {"on_each_member's_sign": {"agree": 6, "disagree": 2}, "on_each_pair's_order": {"agree": 23, "disagree": 5}}, "HSE06-D3(BJ) against r²SCAN+rVV10": {"on_each_member's_sign": {"agree": 7, "disagree": 0, "too_close_to_tell": 1}, "on_each_pair's_order": {"agree": 26, "disagree": 0, "too_close_to_tell": 2}, "mean_difference": -0.127, "mean_absolute_difference_as_percent_of_the_mean_size": 11.4, "mean_absolute_difference_in_changes_between_members_as_percent_of_their_mean_size": 7.1}, "rev-vdW-DF2 against r²SCAN+rVV10": {"on_each_member's_sign": {"agree": 6, "disagree": 1, "too_close_to_tell": 1}, "on_each_pair's_order": {"agree": 27, "disagree": 0, "too_close_to_tell": 1}, "mean_difference": 0.166, "mean_absolute_difference_as_percent_of_the_mean_size": 15.3, "mean_absolute_difference_in_changes_between_members_as_percent_of_their_mean_size": 12.2}, "ωB97M-V against r²SCAN+rVV10": {"on_each_member's_sign": {"agree": 6, "disagree": 0, "too_close_to_tell": 1}, "on_each_pair's_order": {"agree": 20, "disagree": 1}, "mean_difference": 0.0457, "mean_absolute_difference_as_percent_of_the_mean_size": 5.9, "mean_absolute_difference_in_changes_between_members_as_percent_of_their_mean_size": 7.4}, "RPBE against r²SCAN+rVV10": {"on_each_member's_sign": {"agree": 6, "disagree": 1, "too_close_to_tell": 1}, "on_each_pair's_order": {"agree": 24, "disagree": 3, "too_close_to_tell": 1}, "mean_difference": 0.785, "mean_absolute_difference_as_percent_of_the_mean_size": 70.0, "mean_absolute_difference_in_changes_between_members_as_percent_of_their_mean_size": 52.6}}}, {"quantity": "the energy for the atom to leave with its ligands, in eV", "methods_and_checks": ["A model of a step in thermal atomic layer etching. Materials and reagents are varied systematically, so this pair needn't be a known or workable etch. Each value is the energy of its equation's right side less the left, so a large positive one is a very unfavourable step. What isn't in square brackets is a gas. Each gas is the one written molecule, though some would condense or form dimers, as those of Al and Ga do strongly. Plane-wave PAW DFT, with no zero-point terms. Learned potentials proposed the structures, r²SCAN+rVV10 converged them, and any other method is a single point on those. RPBE has no dispersion term, so can put a state that dispersion binds, as it does a large adsorbed molecule, far too high. This sort missed our check against whether acetylacetone etches oxide powders continuously, a little or not at all, which tests only an order. Over 9 cases, the energy of an atom's whole removal from one flat face in r²SCAN+rVV10 put 7 of 20 like pairs (35%) in the measured order, where the mark was 75% and chance gives 50%. So these energies alone don't tell which oxides an acid etches. No other acid was tested. Split afterwards, 4 of 6 pairs of one valence were right, but only 3 of the other 14. The likely reason is that these energies lack the entropy of the gas that is used up, and so favour a metal that takes more ligands. With two or more ligands on the atom, one search alone can miss a far lower form. "], "members": [{"member": "bare bixbyite In₂O₃(111)", "note": "No reliable value was found."}, {"member": "bare bixbyite Y₂O₃(111)", "note": "[Y with 3 SCH₃, 3 H] → [vacancy, 3 H] + Y(SCH₃)₃. With 3 SCH₃, 3 of the surface's own O have changed site. That state's energy includes this, on which the methods can differ much. By a learned potential, the surface with 3 SCH₃ on its Y atom and 3 H on its O atoms is metastable by about 0.8 eV.", "r²SCAN+rVV10": 7.86, "HSE06-D3(BJ)": 8.22, "rev-vdW-DF2": 7.1, "RPBE": 4.47, "ωB97M-V": 8.21}, {"member": "bare α-Al₂O₃(0001)", "note": "[Al with 3 SCH₃, 3 H] → [vacancy, 3 H] + Al(SCH₃)₃. With 3 SCH₃, the Al atom has moved 5.6 Å from its site.", "r²SCAN+rVV10": 6.59, "HSE06-D3(BJ)": 7.03, "rev-vdW-DF2": 6.15, "RPBE": 4.38, "ωB97M-V": 6.61}, {"member": "bare β-Ga₂O₃(010)", "note": "[Ga with 3 SCH₃, 3 H] → [vacancy, 3 H] + Ga(SCH₃)₃. With 3 SCH₃, 1 of the surface's own O has changed site. That state's energy includes this, on which the methods can differ much. With 3 SCH₃, the Ga atom has moved 3.6 Å from its site, and is already partly removed. Around the vacancy, 1 of the surface's own O has changed site. That state's energy includes this, on which the methods can differ much. By a learned potential, the surface with 3 SCH₃ on its Ga atom and 3 H on its O atoms is metastable by about 0.3 eV. The whole face can rebuild to a lower form.", "r²SCAN+rVV10": 4.39, "HSE06-D3(BJ)": 4.54, "rev-vdW-DF2": 3.76, "RPBE": 1.73, "ωB97M-V": 4.25}], "agreement": {"margin": 0.03, "all methods but RPBE": {"on_each_member's_sign": {"agree": 3, "disagree": 0}, "on_each_pair's_order": {"agree": 3, "disagree": 0}}, "all methods": {"on_each_member's_sign": {"agree": 3, "disagree": 0}, "on_each_pair's_order": {"agree": 3, "disagree": 0}}, "HSE06-D3(BJ) against r²SCAN+rVV10": {"on_each_member's_sign": {"agree": 3, "disagree": 0}, "on_each_pair's_order": {"agree": 3, "disagree": 0}, "mean_difference": 0.317, "mean_absolute_difference_as_percent_of_the_mean_size": 5.0, "mean_absolute_difference_in_changes_between_members_as_percent_of_their_mean_size": 8.4}, "rev-vdW-DF2 against r²SCAN+rVV10": {"on_each_member's_sign": {"agree": 3, "disagree": 0}, "on_each_pair's_order": {"agree": 3, "disagree": 0}, "mean_difference": -0.61, "mean_absolute_difference_as_percent_of_the_mean_size": 9.7, "mean_absolute_difference_in_changes_between_members_as_percent_of_their_mean_size": 9.2}, "ωB97M-V against r²SCAN+rVV10": {"on_each_member's_sign": {"agree": 3, "disagree": 0}, "on_each_pair's_order": {"agree": 3, "disagree": 0}, "mean_difference": 0.0767, "mean_absolute_difference_as_percent_of_the_mean_size": 2.7, "mean_absolute_difference_in_changes_between_members_as_percent_of_their_mean_size": 14.1}, "RPBE against r²SCAN+rVV10": {"on_each_member's_sign": {"agree": 3, "disagree": 0}, "on_each_pair's_order": {"agree": 3, "disagree": 0}, "mean_difference": -2.75, "mean_absolute_difference_as_percent_of_the_mean_size": 43.8, "mean_absolute_difference_in_changes_between_members_as_percent_of_their_mean_size": 34.0}}}, {"quantity": "the energy of the whole removal from this site, in eV", "methods_and_checks": ["A model of a step in thermal atomic layer etching. Materials and reagents are varied systematically, so this pair needn't be a known or workable etch. Each value is the energy of its equation's right side less the left, so a large positive one is a very unfavourable step. What isn't in square brackets is a gas. Each gas is the one written molecule, though some would condense or form dimers, as those of Al and Ga do strongly. Plane-wave PAW DFT, with no zero-point terms. Learned potentials proposed the structures, r²SCAN+rVV10 converged them, and any other method is a single point on those. RPBE has no dispersion term, so can put a state that dispersion binds, as it does a large adsorbed molecule, far too high. This sort missed our check against whether acetylacetone etches oxide powders continuously, a little or not at all, which tests only an order. Over 9 cases, the energy of an atom's whole removal from one flat face in r²SCAN+rVV10 put 7 of 20 like pairs (35%) in the measured order, where the mark was 75% and chance gives 50%. So these energies alone don't tell which oxides an acid etches. No other acid was tested. Split afterwards, 4 of 6 pairs of one valence were right, but only 3 of the other 14. The likely reason is that these energies lack the entropy of the gas that is used up, and so favour a metal that takes more ligands. With two or more ligands on the atom, one search alone can miss a far lower form. "], "members": [{"member": "bare bixbyite In₂O₃(111)", "note": "[surface] + 3 CH₃SH → [vacancy, 3 H] + In(SCH₃)₃.", "r²SCAN+rVV10": -0.44, "HSE06-D3(BJ)": -0.66, "rev-vdW-DF2": -0.53, "RPBE": -0.63, "ωB97M-V": -0.41}, {"member": "bare bixbyite Y₂O₃(111)", "note": "[surface] + 3 CH₃SH → [vacancy, 3 H] + Y(SCH₃)₃.", "r²SCAN+rVV10": 2.42, "HSE06-D3(BJ)": 2.37, "rev-vdW-DF2": 2.44, "RPBE": 2.01, "ωB97M-V": 2.67}, {"member": "bare α-Al₂O₃(0001)", "note": "[surface] + 3 CH₃SH → [vacancy, 3 H] + Al(SCH₃)₃.", "r²SCAN+rVV10": 0.25, "HSE06-D3(BJ)": 0.3, "rev-vdW-DF2": 0.3, "RPBE": 0.37, "ωB97M-V": 0.43}, {"member": "bare β-Ga₂O₃(010)", "note": "[surface] + 3 CH₃SH → [vacancy, 3 H] + Ga(SCH₃)₃. Around the vacancy, 1 of the surface's own O has changed site. That state's energy includes this, on which the methods can differ much. The whole face can rebuild to a lower form.", "r²SCAN+rVV10": -3.24, "HSE06-D3(BJ)": -3.34, "rev-vdW-DF2": -3.12, "RPBE": -3.17, "ωB97M-V": -3.13}], "agreement": {"margin": 0.03, "all methods but RPBE": {"on_each_member's_sign": {"agree": 4, "disagree": 0}, "on_each_pair's_order": {"agree": 6, "disagree": 0}}, "all methods": {"on_each_member's_sign": {"agree": 4, "disagree": 0}, "on_each_pair's_order": {"agree": 6, "disagree": 0}}, "HSE06-D3(BJ) against r²SCAN+rVV10": {"on_each_member's_sign": {"agree": 4, "disagree": 0}, "on_each_pair's_order": {"agree": 6, "disagree": 0}, "mean_difference": -0.08, "mean_absolute_difference_as_percent_of_the_mean_size": 6.6, "mean_absolute_difference_in_changes_between_members_as_percent_of_their_mean_size": 4.9}, "rev-vdW-DF2 against r²SCAN+rVV10": {"on_each_member's_sign": {"agree": 4, "disagree": 0}, "on_each_pair's_order": {"agree": 6, "disagree": 0}, "mean_difference": 0.025, "mean_absolute_difference_as_percent_of_the_mean_size": 4.4, "mean_absolute_difference_in_changes_between_members_as_percent_of_their_mean_size": 3.7}, "ωB97M-V against r²SCAN+rVV10": {"on_each_member's_sign": {"agree": 4, "disagree": 0}, "on_each_pair's_order": {"agree": 6, "disagree": 0}, "mean_difference": 0.143, "mean_absolute_difference_as_percent_of_the_mean_size": 9.0, "mean_absolute_difference_in_changes_between_members_as_percent_of_their_mean_size": 4.1}, "RPBE against r²SCAN+rVV10": {"on_each_member's_sign": {"agree": 4, "disagree": 0}, "on_each_pair's_order": {"agree": 6, "disagree": 0}, "mean_difference": -0.102, "mean_absolute_difference_as_percent_of_the_mean_size": 12.4, "mean_absolute_difference_in_changes_between_members_as_percent_of_their_mean_size": 10.5}}}, {"quantity": "the energy of the whole removal from the bulk crystal, in eV", "methods_and_checks": ["A model of a step in thermal atomic layer etching. Materials and reagents are varied systematically, so this pair needn't be a known or workable etch. Each value is the energy of its equation's right side less the left, so a large positive one is a very unfavourable step. What isn't in square brackets is a gas. Each gas is the one written molecule, though some would condense or form dimers, as those of Al and Ga do strongly. Plane-wave PAW DFT, with no zero-point terms. Learned potentials proposed the structures, r²SCAN+rVV10 converged them, and any other method is a single point on those. RPBE has no dispersion term, so can put a state that dispersion binds, as it does a large adsorbed molecule, far too high. This sort missed our check against whether acetylacetone etches oxide powders continuously, a little or not at all, which tests only an order. Over 9 cases, the energy of an atom's whole removal from one flat face in r²SCAN+rVV10 put 7 of 20 like pairs (35%) in the measured order, where the mark was 75% and chance gives 50%. So these energies alone don't tell which oxides an acid etches. No other acid was tested. Split afterwards, 4 of 6 pairs of one valence were right, but only 3 of the other 14. The likely reason is that these energies lack the entropy of the gas that is used up, and so favour a metal that takes more ligands. With two or more ligands on the atom, one search alone can miss a far lower form. "], "members": [{"member": "bare bixbyite In₂O₃(111)", "note": "[In's share of the crystal] + 3 CH₃SH → In(SCH₃)₃ + 1.5 H₂O. It doesn't depend on the face.", "r²SCAN+rVV10": 0.8, "HSE06-D3(BJ)": 0.48, "rev-vdW-DF2": 0.39, "RPBE": -0.32, "ωB97M-V": 0.77}, {"member": "bare bixbyite Y₂O₃(111)", "note": "[Y's share of the crystal] + 3 CH₃SH → Y(SCH₃)₃ + 1.5 H₂O. It doesn't depend on the face.", "r²SCAN+rVV10": 3.83, "HSE06-D3(BJ)": 3.77, "rev-vdW-DF2": 3.69, "RPBE": 2.89, "ωB97M-V": 4.05}, {"member": "bare α-Al₂O₃(0001)", "note": "[Al's share of the crystal] + 3 CH₃SH → Al(SCH₃)₃ + 1.5 H₂O. It doesn't depend on the face.", "r²SCAN+rVV10": 3.17, "HSE06-D3(BJ)": 3.07, "rev-vdW-DF2": 2.87, "RPBE": 2.07, "ωB97M-V": 3.27}, {"member": "bare β-Ga₂O₃(010)", "note": "[Ga's share of the crystal] + 3 CH₃SH → Ga(SCH₃)₃ + 1.5 H₂O. It doesn't depend on the face.", "r²SCAN+rVV10": 0.74, "HSE06-D3(BJ)": 0.54, "rev-vdW-DF2": 0.4, "RPBE": -0.24, "ωB97M-V": 0.8}], "agreement": {"margin": 0.03, "all methods but RPBE": {"on_each_member's_sign": {"agree": 4, "disagree": 0}, "on_each_pair's_order": {"agree": 5, "disagree": 1}}, "all methods": {"on_each_member's_sign": {"agree": 2, "disagree": 2}, "on_each_pair's_order": {"agree": 5, "disagree": 1}}, "HSE06-D3(BJ) against r²SCAN+rVV10": {"on_each_member's_sign": {"agree": 4, "disagree": 0}, "on_each_pair's_order": {"agree": 5, "disagree": 1}, "mean_difference": -0.17, "mean_absolute_difference_as_percent_of_the_mean_size": 8.0, "mean_absolute_difference_in_changes_between_members_as_percent_of_their_mean_size": 7.6}, "rev-vdW-DF2 against r²SCAN+rVV10": {"on_each_member's_sign": {"agree": 4, "disagree": 0}, "on_each_pair's_order": {"agree": 5, "disagree": 0, "too_close_to_tell": 1}, "mean_difference": -0.297, "mean_absolute_difference_as_percent_of_the_mean_size": 13.9, "mean_absolute_difference_in_changes_between_members_as_percent_of_their_mean_size": 7.3}, "ωB97M-V against r²SCAN+rVV10": {"on_each_member's_sign": {"agree": 4, "disagree": 0}, "on_each_pair's_order": {"agree": 5, "disagree": 0, "too_close_to_tell": 1}, "mean_difference": 0.0875, "mean_absolute_difference_as_percent_of_the_mean_size": 4.8, "mean_absolute_difference_in_changes_between_members_as_percent_of_their_mean_size": 6.8}, "RPBE against r²SCAN+rVV10": {"on_each_member's_sign": {"agree": 2, "disagree": 2}, "on_each_pair's_order": {"agree": 5, "disagree": 1}, "mean_difference": -1.04, "mean_absolute_difference_as_percent_of_the_mean_size": 48.5, "mean_absolute_difference_in_changes_between_members_as_percent_of_their_mean_size": 5.7}}}]}